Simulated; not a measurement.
{"formula": "Y2BiO2", "space_group": "I4/mmm", "property": "dilute substitutional solute", "of": {"solute": "Al"}, "method": {"name": "r²SCAN supercell, relaxed in a fixed cell and corrected for its strain", "program": "dft", "known_error": "In pure non-magnetic metals, plain r²SCAN missed 22 measured heats of solution by 0.13 eV on average and up to 0.5, 32 changes of volume by 0.6 Å³ and up to 3.8, with transition metals' the worst, and 18 bindings with a vacancy by 0.07 eV and up to 0.2, and all three heats at saturation were 0.3 to 0.7 eV too high; no compound was checked."}, "notes": ["One atom of Al took the place of one of Y or Bi or O in a supercell of 60 atoms that repeats every 10.9 Å, and the atoms were relaxed in the fixed cell. Each of three unlike sites was calculated.", "No site between the atoms was calculated. Each relaxation kept its starting symmetry, so a lower form with less would have been missed. Zero-point motion and the entropy of vibrations are left out.", "The values leave out spin–orbit coupling."], "structure": {"cell": {"a": 3.869, "c": 13.491}, "sites": [["Y", "4e", 0, 0, 0.3314], ["Bi", "2a", 0, 0, 0], ["O", "4d", 0, 0.5, 0.25]], "relaxed_in": "r²SCAN", "starting_structure": "a calculated one from the Materials Project"}, "values": {"replaces": "Y", "heat_of_solution_from_its_element_eV": -0.04, "chemical_potential_of_the_replaced_atom_for_that_heat_from_its_element_eV": -2.72, "heat_of_solution_at_saturation_eV": 1.13, "change_of_volume_Å3_per_solute_atom": -7.3}, "ground_state": {"method": "r²SCAN", "program": "dft", "energy_above_hull_meV_per_atom": 0, "magnetic_order": "none"}, "notes_on_the_results": {"notes": ["Its heat of solution on Y is −0.04 eV, counted from fcc Al (space group Fm-3m), so dissolving it gives off heat. That is for the growth of the host that favours the solute most, with a chemical potential, counted from the element at 0 K, of −2.72 eV for Y, in equilibrium with elemental Bi and solid Y₂O₃ from the Materials Project. It would be 1.05 eV on Bi and 5.66 eV on O, in the growth that favours each. So those differences aren't site preferences. In a growth in which the host is poorest in Y, the Al prefers the site of Y to that of Bi by 2.02 eV. In a growth in which the host is poorest in Bi, the Al prefers the site of Bi to that of Y by 0.30 eV. In a growth in which the host is poorest in O, the Al prefers the site of Bi to that of Y by 0.30 eV. At saturation the heat on Y is 1.13 eV, with chemical potentials, counted from the elements at 0 K, of −0.71 eV for Al and −2.26 eV for Y, in equilibrium with elemental Bi, solid YBi from the Materials Project and solid Y₃Al₅O₁₂ from the Materials Project. The higher that is, the less dissolves.", "Relaxing moves the nearest atoms: 4 O by 0.03 Å inwards on average. By the cell's stress and the host's bulk modulus, each atom of Al would shrink the crystal by 7.3 Å³, or 36% of a mean atom's volume. No moment was put on the solute."]}, "run_times": {"this_property": ["Choice of a supercell: 2 s on 16 vCPUs (AMD EPYC).", "r²SCAN single point, 7 runs: from 24 s (5 atoms, 1,728 k-points) to 3.1 min (60 atoms, 144 k-points) on 16 vCPUs (AMD EPYC), summing to 10 min.", "r²SCAN relaxation in a fixed cell, 6 runs (60 atoms, 16 k-points): from 30 s (4 steps) to 93 s (9 steps) on 16 vCPUs (AMD EPYC), summing to 6.3 min.", "Together these used 4.5 vCPU-hours.", "Its runs, timed or not, include those on the perfect crystal, but not any shared ones behind its elements' energies and its competing phases."]}}